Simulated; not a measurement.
{"formula": "BaMnF6", "space_group": "R-3m", "property": "Bader charges", "method": {"name": "r²SCAN+U (U = 1.7 eV on Mn), with Bader's analysis of the density", "program": "our DFT code", "known_error": "In our tests on over 100 crystals, our DFT code's and VASP's mean charges of an element differed by 0.01 e in the median, and by about 0.3 e at most, in perchlorates, where our DFT code's match a calculation with all the electrons."}, "notes": ["A Bader charge is not an oxidation state: in a salt it's usually smaller, and in an alloy it also counts how the atoms share the space.", "Our own script averages the atoms' charges, and gives any maximum of the density on a bond between two like atoms of a non-metal or metalloid to those atoms.", "The remaining notes are on the crystal's structure and ground state.", "In our tests on five chlorides and bromides, the gap in r²SCAN with a U was up to 1.5 eV too narrow. We have tested no fluoride, whose gap may be several eV too narrow.", "r²SCAN+U can choose the wrong magnetic order, or give one to a crystal that really has none."], "caution": "The crystal's structure or ground state is in some doubt; see the notes after the results.", "structure": {"cell": {"a": 7.348, "c": 7.07}, "sites": [["Ba", "3a", 0, 0, 0], ["Mn", "3b", 0, 0, 0.5], ["F", "18h", 0.114, 0.886, 0.6533]], "relaxed_in": "r²SCAN+U (U = 1.7 eV on Mn)", "starting_structure": "a calculated one, made by putting other elements into a structure from the Materials Project or the Crystallography Open Database and relaxing it with the learned potential PET-OMat"}, "values": {"mean_charges_e": {"Ba": 1.79, "Mn": 2.27, "F": -0.68}, "mean_basin_volumes_Å3": {"Ba": 22.7, "Mn": 6.2, "F": 13.6}}, "ground_state": {"method": "r²SCAN+U", "program": "our DFT code", "energy_above_hull_meV_per_atom": 0, "magnetic_order": "ferromagnetic", "kind_of_order_is_decided_in_this_method": false}, "notes_on_the_results": {"notes": ["The remaining notes are on the crystal's structure and ground state.", "Learned potentials relaxed some other structures of this formula and put them higher, and DFT didn't calculate them, so one may still be lower.", "The magnetic order is undecided, since the lowest states are too close to rank with confidence.", "The gap depends on the order: in r²SCAN+U and on the same k-points, another state, with opposed spins and no net moment, has a gap that is 0.19 eV wider."]}, "run_times": {"this_property": ["Our DFT code, r²SCAN+U single point with Bader charges (8 atoms, 350 k-points, spin-polarised): 23 s on 4 vCPUs (AMD EPYC)."]}}